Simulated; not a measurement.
{"formula": "Ba2MgC6O6N6", "space_group": "R-3", "property": "point defect", "of": {"defect": "O vacancy"}, "method": {"name": "HSE06 supercell at one k-point, with the atoms held where r²SCAN left them after a search in PBEsol, and corrected for its size", "program": "VASP 6.6.1, with our DFT code for the band gap and the permittivities, and pydefect 0.10.1 for the correction", "known_error": "Seven anion vacancies' levels were 0.5 eV from measured ones on average."}, "notes": ["Charges from +2 to −2 were calculated, in a supercell of 84 atoms whose images lie 9.9 Å apart. There, at one mean-value k-point, away from Γ, VASP relaxed nine defect structures with PBEsol, and then, with r²SCAN, the best at each charge that the defect held. A relaxation stops, often at its first step in the second functional, once it is predicted to gain under 4 meV more in the first or 8 meV in the second, and that gain is counted. One that runs out of steps may have up to 50 meV left. The size correction (after Kumagai and Oba) uses a static permittivity of 6.9 to 8.7 by axis.", "The remaining notes are on the crystal's structure and ground state.", "The gap in r²SCAN is typically 20 to 30% too narrow, by our tests."], "caution": "Some of these results are doubtful; see the notes after them.", "structure": {"cell": {"a": 6.986, "c": 16.975}, "sites": [["Ba", "6c", 0, 0, 0.216], ["Mg", "3a", 0, 0, 0], ["C", "18f", 0.0583, 0.2121, 0.5896], ["O", "18f", 0.0265, 0.7772, 0.0778], ["N", "18f", 0.0595, 0.219, 0.4101]], "relaxed_in": "r²SCAN", "starting_structure": "a measured one from the Crystallography Open Database"}, "values": {"host_band_gap_eV": 5.69, "stable_charges": [2, 1, 0, -1], "further_charges_may_be_stable": true, "transition_levels": [{"charges": "+2/+1", "above_valence_band_eV": 0.66, "below_conduction_band_eV": 5.03}, {"charges": "+1/0", "above_valence_band_eV": 2.26, "below_conduction_band_eV": 3.43}, {"charges": "0/-1", "above_valence_band_eV": 5.33, "below_conduction_band_eV": 0.36}]}, "ground_state": {"method": "r²SCAN", "program": "our DFT code", "energy_above_hull_meV_per_atom": 2, "magnetic_order": "none"}, "notes_on_the_results": {"notes": ["VASP then ran HSE06 on five of the defect's structures and on the perfect cell, with the atoms held. Those are the states that were stable in r²SCAN or might become so, and the hybrid hasn't tested any other charge. The valence-band top is the perfect cell's highest level, moved by r²SCAN's step from its k-point to the true top, and the gap of 5.7 eV is HSE06's by our DFT code.", "As the Fermi level rises through the gap, the defect's charge goes from +2 to +1, then 0, then −1. (+2/+1) lies 0.66 eV above the valence-band top and 5.03 eV below the conduction-band bottom. (+1/0) lies 2.26 eV above the valence-band top and 3.43 eV below the conduction-band bottom. (0/−1) lies 5.33 eV above the valence-band top and 0.36 eV below the conduction-band bottom.", "Counting from the valence-band top, the study from r²SCAN's energies, in the same gap, has (+2/+1) at 0.71 eV; (+1/0) at 2.28 eV; (0/−1) at 5.17 eV.", "At a charge of +2, its nearest C (at first 1.29 Å away) moves about 0.3 Å outwards. At a charge of +1, with one unpaired electron and 62% of the atoms' spin on one C, its nearest C (at first 1.29 Å away) moves about 0.1 Å outwards. At a charge of 0, its nearest C (at first 1.29 Å away) moves about 0.15 Å inwards. At a charge of −1, with one unpaired electron and 49% of the atoms' spin on one C, its nearest C (at first 1.29 Å away) moves about 0.25 Å inwards.", "At a charge of +2, HSE06 leaves a force of 0.9 eV/Å, net of any in the perfect cell, on an atom, so that state might gain up to some tenths of an eV by relaxing.", "The study in r²SCAN has these doubts, which the hybrid hasn't tested. With the Fermi level at the conduction-band bottom, N on O's site and a distant vacancy of N together cost 2.2 eV less, so there this vacancy may turn into such a pair.", "In the study in r²SCAN, the last electron at a charge of −1 is bound hardly more deeply, if at all, than one that traps itself in the perfect crystal, which gains 0.45 eV with its self-interaction avoided. So it may belong or pass to the host, and that charge may not be stable. HSE06 often makes so wide a gap too narrow, by a few tenths of an eV or, in the widest, by over 2 eV, so levels may lie further from one edge or both than is given, and one just inside the true gap may be missed."]}, "run_times": {"this_property": ["Our DFT code, r²SCAN single point (21 atoms, 50 k-points): 9 s on 4 vCPUs (AMD EPYC).", "Our DFT code, HSE06 single point with band energies (21 atoms, 3×3×3 k-mesh, bands at 2 k-points): 35 s on 16 vCPUs (AMD EPYC).", "Our DFT code, r²SCAN single point with band energies (21 atoms, 98 k-points, bands at 4 k-points): 12 s on 4 vCPUs (AMD EPYC).", "Our DFT code, r²SCAN DFPT Γ-point phonons, permittivity and Born charges with their ground state (21 atoms, 50 k-points, further k-points of its own for the field's response): 28 s on 16 vCPUs (AMD EPYC).", "pydefect, finite-size charge corrections, 16 runs: 2 to 3 s each on 4 vCPUs, summing to 42 s.", "Its runs, timed or not, include those on the perfect crystal, and the semilocal search for the defect's structures."]}}